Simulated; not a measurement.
{"formula": "K5FeO4", "space_group": "Pbca", "property": "orbital make-up of the electronic states", "method": {"name": "r²SCAN+U (U = 2.5 eV on Fe), with Löwdin's projections of the states", "program": "our DFT code", "known_error": "In our tests on eleven compounds of Cr to Ni, VASP's U, which acts on other orbitals than our DFT code's, gave the d states 1 to 9 points more of the valence edge, in one made the lowest empty state another band's, and moved the d states' centre up by up to 0.4 eV and the anion's p down by up to 0.6 in the five where those were compared, while another choice of orbitals often changes a share by 10 to 60% of itself."}, "notes": ["Our DFT code projects the states on free atoms' orbitals, made orthogonal by Löwdin's method, and our own script averages over energy, so counts and shares are approximate.", "A shell's centre is the mean energy of the middle 80% of its filled states, over all its element's atoms, and its marks are the means around their 10% and 90% points. Its count includes its share of the bonds, so a formally empty shell has one too.", "What a shell has below the lowest energy that is counted, as in the 2s bands of N, O and F, is left out, so its count can be short.", "Energies are from the valence-band top, and states are counted down to −12 eV, or −17 for K 3p. A shell may have gaps between its marks, so its centre is a mean and needn't be a level. Weight in a distant band can pull a mark far out, and the centre too.", "The U lowers the filled states of the shell that it acts on and raises the empty ones, so these figures depend on its size.", "The shares of the highest filled and the lowest empty state are means over any states that are degenerate with them. Those within 0.3 eV can differ, since a flatter band nearby can outweigh that state.", "The remaining notes are on the crystal's structure and ground state.", "In our tests on oxides, the gap in r²SCAN with a U missed measured ones by 0.5 eV on average, and was about as often too wide as too narrow.", "r²SCAN+U can choose the wrong magnetic order, or give one to a crystal that really has none."], "caution": "Some of these results are doubtful; see the notes after them.", "structure": {"cell": {"a": 6.683, "b": 20.321, "c": 11.23}, "sites": [["K", "8c", 0.0758, 0.1332, 0.2033], ["K", "8c", 0.0764, 0.0016, 0.648], ["K", "8c", 0.0844, 0.0661, 0.9347], ["K", "8c", 0.1086, 0.6751, 0.8305], ["K", "8c", 0.1155, 0.7469, 0.0898], ["Fe", "8c", 0.1791, 0.1245, 0.4648], ["O", "8c", 0.1046, 0.6172, 0.0459], ["O", "8c", 0.2039, 0.5513, 0.3847], ["O", "8c", 0.239, 0.7038, 0.3848], ["O", "8c", 0.2464, 0.6275, 0.6294]], "relaxed_in": "r²SCAN+U (U = 2.5 eV on Fe)", "starting_structure": "a calculated one from the Materials Project"}, "values": {"filled_shells": {"K 3p": {"electrons_per_atom": 5.9, "centre_eV": -13.35, "lower_mark_eV": -13.8, "upper_mark_eV": -13.0}, "Fe 3d": {"electrons_per_atom": 5.8, "centre_eV": -4.56, "lower_mark_eV": -5.4, "upper_mark_eV": -0.8}, "O 2p": {"electrons_per_atom": 5.3, "centre_eV": -1.38, "lower_mark_eV": -2.7, "upper_mark_eV": -0.3}}, "shares_within_0.3_eV_of_the_valence_band_top_percent": {"O 2p": 78, "Fe 3d": 16, "the rest": 7}, "shares_within_0.3_eV_of_the_conduction_band_bottom_percent": {"Fe 3d": 3, "O 2p": 3, "the rest": 94}, "shares_of_the_highest_filled_state_percent": {"O 2p": 80, "Fe 3d": 15, "the rest": 4}, "shares_of_the_lowest_empty_state_percent": {"O 2p": 1, "the rest": 99}}, "ground_state": {"method": "r²SCAN+U", "program": "our DFT code", "energy_above_hull_meV_per_atom": 0, "magnetic_order": "antiferromagnetic", "kind_of_order_is_decided_in_this_method": false}, "notes_on_the_results": {"notes": ["The highest energy at which K 3p holds most of the states is −12.78 eV, and the next band begins 7.35 eV above that.", "The rest of the states lies in shells that aren't named, such as most elements' outer s, or in no orbital, as between the atoms. At the conduction-band bottom it is so large that the named shells are a poor description. Most metals' empty p shells aren't projected on, so their neighbours' counts and shares take in part of that weight.", "The remaining notes are on the crystal's structure and ground state.", "The magnetic order is undecided, since the lowest states are too close to rank with confidence."]}, "run_times": {"this_property": ["Our DFT code, r²SCAN+U single point with density of states (80 atoms, 36 k-points, 135-point k-mesh for the density of states, spin-polarised): 38 min on 16 vCPUs (AMD EPYC)."]}}